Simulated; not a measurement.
{"formula": "LaYNi4", "space_group": "F-43m", "property": "Bader charges", "method": {"name": "r²SCAN, with Bader's analysis of the density", "program": "our DFT code", "known_error": "In our tests on over 100 crystals, our DFT code's and VASP's mean charges of an element differed by 0.01 e in the median, and by about 0.3 e at most, in perchlorates, where our DFT code's match a calculation with all the electrons."}, "notes": ["A Bader charge is not an oxidation state: in a salt it's usually smaller, and in an alloy it also counts how the atoms share the space.", "Our own script averages the atoms' charges, and gives any maximum of the density on a bond between two like atoms of a non-metal or metalloid to those atoms.", "Electrons between the atoms, as in an electride, count as an atom's unless the density has a maximum there."], "values": {"mean_charges_e": {"La": 1.08, "Y": 1.5, "Ni": -0.64}, "mean_basin_volumes_Å3": {"La": 19.6, "Y": 14.5, "Ni": 15.0}}, "structure": {"cell": {"a": 7.218}, "sites": [["La", "4a", 0, 0, 0], ["Y", "4c", 0.25, 0.25, 0.25], ["Ni", "16e", 0.6242, 0.6242, 0.6242]], "relaxed_in": "r²SCAN", "starting_structure": "a calculated one from the Alexandria database"}, "ground_state": {"method": "r²SCAN", "program": "our DFT code", "energy_above_hull_meV_per_atom": 30, "magnetic_order": "none"}, "run_times": {"this_property": ["Our DFT code, r²SCAN single point with Bader charges (6 atoms, 1,024 k-points): 16 s on 4 vCPUs (AMD EPYC)."]}}